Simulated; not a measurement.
{"reaction": "[In(C₂H₇NO)(H₂O)₄]³⁺ + C₂H₇NO ⇌ [In(C₂H₇NO)₂(H₂O)₂]³⁺ + 2 H₂O", "what": "Binding of C₂H₇NO, to give In(III) with 2 × ethanolamine, at a net charge of +3", "ligand": {"name": "ethanolamine", "as_a_neutral_molecule": "C₂H₇NO", "SMILES_without_its_movable_protons,_and_with_its_donors_numbered": "[NH2:1]CC[O-:2]"}, "about": "An equilibrium in water at 25 °C and infinite dilution, of the sort that decides what wet etches, cleans and polishes dissolve and keep in solution. A complex here has one central atom, and is given in its lowest form found, with whatever number of bound waters that has. Ions and ligands are crossed to fill series, so many of these species would really precipitate, polymerise or react further, or form too slowly to be seen, and none of that is considered.", "series": ["Binding of C₂H₇NO, to give M(III) with 2 × ethanolamine, at a net charge of +3", "Binding of L, with a charge of 0, to give In(III) with 2 × L, at a net charge of +3", "Binding of C₂H₇NO, to give In(III) with n × ethanolamine, at a net charge of +3"], "method": {"solvent": "There are two models of the water, both inside a continuum. The fuller one gives each solute 12 explicit outer waters, beyond any that are bound to its centre. The other has no outer waters. The continuum has no hydrogen bonds, and hydrates small or highly charged ions too weakly, so without outer waters a reaction that neutralises charge is often too favourable by many powers of ten.", "structures": "The learned potential OrbMol-v2, with a cheap continuum and corrections from DFT, searched the number of bound waters, the donors, the protons' places, the shape and the conformation. The lowest forms were then relaxed in B3LYP-D4 by PySCF, in C-PCM water with SMD's radii, with def2-SVP on H to F, def2-TZVP on heavier atoms (less the main groups' f functions), and diffuse functions on N, chalcogens and halogens. They were ranked by their free energy in ωB97M-V, the main method, less 8 kJ/mol for each bound water, which is our estimate of its gain from outer waters. The lowest was given outer waters, as were any close second and any likely form with one or two more bound waters, which may last only among outer ones. The lowest of those was then taken, by that method and the potential's vibrations, or by DFT's own where those were in doubt. It's used in every method. The model with no outer waters uses the form from which that cluster was begun, which needn't be its own lowest. Except under its clusters, a species is described below as it is with no outer waters.", "outer_waters": "The learned potential searched about 250 arrangements of the outer waters on that form, and B3LYP-D4 relaxed the whole of the likeliest cluster in which the solute keeps its protons and ligands. Its vibrations are from one-sided differences of DFT's forces, less the potential's estimate of their anharmonic error. A solute X has the chemical potential of X(H₂O)₁₂, less that of (H₂O)₁₂ at a twelfth of the liquid's concentration. One minimum so stands for the liquid's many arrangements. Bound waters may come off as it relaxes, which leaves more than 12 outer ones, and those further ones are subtracted at water's own chemical potential. The solute's conformation isn't searched again among the waters, so it may keep an inner hydrogen bond that they would really open. A free ligand, or an ion with only water's ligands, usually has the mean of two or three independent searches. Any CCSD(T) value with outer waters is ωB97M-V's, plus what CCSD(T) changes in the reaction without them, in which each proton is for this counted as H₃O⁺ less H₂O. There is none if a species has another form among the waters.", "free_energies": "All methods share the terms for nuclear motion: a rigid rotor with B3LYP-D4's unscaled harmonic vibrations, from differences of its forces, with Grimme's free-rotor entropy for modes under about 100 cm⁻¹. Small imaginary wavenumbers, which waters' nearly free turns often give, count as real. The terms include the spin's multiplicity and the symmetry number, which for a complex and its clusters is that of its donors on the nearest ideal polyhedron, halved if it's chiral and its ligand isn't. A linear complex has the whole molecule's, if that is larger. Other forms, conformers and orbital degeneracy aren't counted. Solutes are at 1 mol/L, and water is the pure liquid.", "energies": "Final energies are single points by PySCF, in the def2-TZVPD basis with density fitting, in SMD's continuum of water at 25 °C, with SMD18's radii for Br and I and at least 2 Å for each metal. Elements past Kr have def2's scalar-relativistic core potentials, and there is no other relativity, no spin–orbit coupling and no counterpoise correction. The second continuum is C-PCM, with 1.2 times the van der Waals radii (1.32 Å for H, and at least 2.4 Å for metals) and no surface tensions. The values in a vacuum are on the same structures. There most ions with two or more negative charges don't bind their last electrons, which only the basis holds in. CCSD(T) is a composite estimate of its basis limit in a vacuum, with ωB97M-V's solvation energy added: Hartree–Fock in quadruple zeta, MP2's correlation extrapolated from triple and quadruple zeta (both by PySCF), and Psi4's DLPNO-CCSD(T) less its local MP2 in triple zeta, with its normal cut-offs, but for a tight one on pairs and looser ones on triples. The bases are jun-cc-pV(n+d)Z for H, B to F and Al to Cl, cc-pwCVnZ for the d block, and aug-cc-pwCVnZ less its highest diffuse shell for the heavier p block, with core potentials from Cu on. The d block's outer cores and the heavier p block's d shells are correlated, and other cores are frozen. On 14 small reactions of ours, the local approximation was 0.014 eV (0.6% of their mean size) from canonical CCSD(T) on average, and at most 0.04 eV (3%), and bound every complex a little too weakly.", "water": "With outer waters, a water molecule's chemical potential is the step from (H₂O)₁₂ to (H₂O)₁₃, by the means of about 16 searches of each. Without them, it's that of one molecule in the continuum, at 55.34 mol/L.", "properties": "Charges, spins and Wiberg's bond orders are of ωB97M-V's orbitals in SMD, in intrinsic atomic orbitals that are built on the free atoms' Hartree–Fock orbitals. The frontier levels are that calculation's too, where the lowest empty one is often a diffuse state, and the dipole is about the centre of mass.", "tests": "Of 464 species that were searched again with twice the starts, 13 came out over 14 kJ/mol lower with outer waters, which is 2.5 powers of ten in a constant, and 13 as much higher. The largest fall was 25 kJ/mol. Of 925 searches of outer waters on ions that had several, 1 ended over 25 kJ/mol above their middle one, or the lower of two. Such a stray is left out, but wouldn't be noticed in a complex with a ligand, which nearly always has only one. In 189 reactions with no outer waters, ωB97M-V/def2-QZVPPD was 2.9 kJ/mol from the main method on average (4.2% of their free energies' mean size). In 189 reactions with no outer waters, ωB97M-V by Psi4 was 0.9 kJ/mol from the main method on average (1.3% of their free energies' mean size).", "runs": "The runs below include those on rival forms, whose warnings needn't apply to the forms that are used."}, "doubts": ["Some of these results are doubtful; see the notes after them."], "results": [{"model": "with 12 outer waters", "equation": "[In(C₂H₇NO)(H₂O)₄]³⁺ + C₂H₇NO ⇌ [In(C₂H₇NO)₂(H₂O)₂]³⁺ + 2 H₂O", "known_error": "Against 553 binding constants that were measured, or follow from measured constants, ωB97M-V's values with 12 outer waters were 2.5 powers of ten off on average (50% of their mean size), with a mean error of +1.8. The other methods' average misses were: PBE0-D3(BJ) 3.3, r²SCAN-D4 2.9, CCSD(T) 2.5 (on 131). Between like-charged cases that differ only in the ion or the ligand, the 2741 changes were off by 67% of their measured mean size, and 92% of the 1754 of a power of ten or more had the right sign. Within one oxidation state, the 2708 changes were off by 67% of their measured mean size, and 92% of the 1736 of a power of ten or more had the right sign. The check of ωB97M-V, whose marks were 2 powers of ten, 50% and 85%, was missed. For the 172 with a ligand that we class, like this one, as binding by two donors, the mean error was +2.3, with a standard deviation of 1.8. For the 17 with this ion, the mean error was +0.4, with a standard deviation of 2.4. Too few have this case's charges or this ligand to give an error for those.", "scatter": "Independent searches of one solute's outer waters scatter by about 6 kJ/mol, which here is a standard deviation of about 1.5 in the value.", "log₁₀ K of binding": {"ωB97M-V": 3.4, "PBE0-D3(BJ)": 3.9, "r²SCAN-D4": 2.9, "CCSD(T)": 4.2}, "agreement": "The 4 methods agree in sign, and span 1.3, or 38% of ωB97M-V's value. They share the structures and the model of the water, whose errors aren't in that spread."}, {"model": "with no outer waters", "equation": "[In(C₂H₇NO)(H₂O)₄]³⁺ + C₂H₇NO ⇌ [In(C₂H₇NO)₂(H₂O)₂]³⁺ + 2 H₂O", "known_error": "Against 553 binding constants that were measured, or follow from measured constants, ωB97M-V's values with no outer waters were 9.3 powers of ten off on average (185% of their mean size), with a mean error of +9.3. The other methods' average misses were: PBE0-D3(BJ) 10.0, r²SCAN-D4 10.1, LC-ωPBE-D3(BJ) 10.4, CCSD(T) 9.1 (on 188). Between like-charged cases that differ only in the ion or the ligand, the 2741 changes were off by 121% of their measured mean size, and 93% of the 1754 of a power of ten or more had the right sign. Within one oxidation state, the 2708 changes were off by 120% of their measured mean size, and 93% of the 1736 of a power of ten or more had the right sign. The check of ωB97M-V, whose marks were 2 powers of ten, 50% and 85%, was missed. For the 172 with a ligand that we class, like this one, as binding by two donors, the mean error was +9.8, with a standard deviation of 4.6. For the 17 with this ion, the mean error was +11.2, with a standard deviation of 5.1. Too few have this case's charges or this ligand to give an error for those.", "log₁₀ K of binding": {"ωB97M-V": 8.1, "PBE0-D3(BJ)": 8.8, "r²SCAN-D4": 7.8, "LC-ωPBE-D3(BJ)": 9.6, "CCSD(T)": 9.0}, "agreement": "The 5 methods agree in sign, and span 1.8, or 22% of ωB97M-V's value. They share the structures and the model of the water, whose errors aren't in that spread.", "in_another_continuum": {"ωB97M-V in C-PCM": 11.1}}], "free_energy's_parts_kJ_per_mol": {"ωB97M-V energy in a vacuum": -123.6, "ωB97M-V SMD solvation": 80.1, "B3LYP-D4 nuclear motion, with spin and symmetry": -3.0, "total with no outer waters": -46.5, "ωB97M-V change to the model with outer waters": 27.1, "total with 12 outer waters": -19.4}, "species": [{"species": "[In(C₂H₇NO)(H₂O)₄]³⁺", "spin": "singlet", "coordination_number": 6, "shape": "octahedral", "opposite_each_other": ["H₂O and H₂O", "H₂O and alcohol OH of C₂H₇NO", "H₂O and amine N of C₂H₇NO"], "bonds_to_the_centre": [{"donor": "amine N of C₂H₇NO", "B3LYP-D4_lengths_Å": [2.215], "ωB97M-V_bond_orders": [0.41]}, {"donor": "alcohol OH of C₂H₇NO", "B3LYP-D4_lengths_Å": [2.248], "ωB97M-V_bond_orders": [0.29]}, {"donor": "H₂O", "B3LYP-D4_lengths_Å": [2.195, 2.198, 2.215, 2.222], "ωB97M-V_bond_orders": [0.33, 0.33, 0.31, 0.31]}], "ωB97M-V_charges_e": {"In": 1.7, "C₂H₇NO": 0.5, "H₂O, on average": 0.2}, "the_ligands'_movable_protons_are_on": {"alcohol O, bound to the centre": 1}, "most_positive_proton": {"on": "O", "ωB97M-V_charge_e": 0.45, "B3LYP-D4_bond_length_Å": 0.974}, "ωB97M-V_levels_eV": {"highest filled": -11.72, "lowest empty": -0.147}, "ωB97M-V_dipole_D": 5.77, "ωB97M-V_SMD_solvation_energy_kJ_per_mol": -1863.6, "CCSD_T1_diagnostic": 0.0109, "B3LYP-D4_zero_point_energy_kJ_per_mol": 527.1, "symmetry_number": 1, "searched": {"relaxations by the learned potential": 528, "constitutions ranked by DFT": 57, "forms that DFT began to relax": 12}, "other_forms": [{"form": "[In(C₂H₈NO)(OH)(H₂O)₄]³⁺", "spin": "singlet", "shape": "octahedral", "donors": {"alcohol OH of C₂H₈NO": 1, "H₂O": 4, "OH": 1}, "the_ligands'_movable_protons_are_on": {"amine N": 1, "alcohol O, bound to the centre": 1}, "free_energy_above_it_with_no_outer_waters_kJ_per_mol": {"ωB97M-V": 6.8, "PBE0-D3(BJ)": 3.8, "r²SCAN-D4": -1.1, "LC-ωPBE-D3(BJ)": 8.8}}, {"form": "[In(C₂H₇NO)(H₂O)₅]³⁺", "spin": "singlet", "shape": "octahedral", "donors": {"amine N of C₂H₇NO": 1, "H₂O": 5}, "the_ligands'_movable_protons_are_on": {"alcohol O": 1}, "free_energy_above_it_with_no_outer_waters_kJ_per_mol": {"ωB97M-V": 13.6, "PBE0-D3(BJ)": 11.0, "r²SCAN-D4": 8.9, "LC-ωPBE-D3(BJ)": 18.2}}], "forms_compared_with_outer_waters": {"about": "Each is from its own search, and as DFT left it. Their free energies are by ωB97M-V and the learned potential's vibrations, and are unsure by about 10 kJ/mol. ", "forms": [{"form": "[In(C₂H₇NO)(H₂O)₄]³⁺", "spin": "singlet", "shape": "octahedral", "donors": {"amine N of C₂H₇NO": 1, "alcohol OH of C₂H₇NO": 1, "H₂O": 4}, "the_ligands'_movable_protons_are_on": {"alcohol O, bound to the centre": 1}, "free_energy_kJ_per_mol": 0}, {"form": "[In(C₂H₈NO)(OH)(H₂O)₄]³⁺", "spin": "singlet", "shape": "octahedral", "donors": {"alcohol OH of C₂H₈NO": 1, "H₂O": 4, "OH": 1}, "the_ligands'_movable_protons_are_on": {"amine N": 1, "alcohol O, bound to the centre": 1}, "free_energy_kJ_per_mol": 7}, {"form": "[In(C₂H₈NO)(OH)(H₂O)₅]³⁺", "spin": "singlet", "shape": "pentagonal bipyramidal", "donors": {"alcohol OH of C₂H₈NO": 1, "H₂O": 5, "OH": 1}, "the_ligands'_movable_protons_are_on": {"amine N": 1, "alcohol O, bound to the centre": 1}, "free_energy_kJ_per_mol": 22}]}, "its_clusters_with_outer_waters": [{"hydrogen_bonds_given_to_the_outer_waters": 10, "hydrogen_bonds_taken_from_them": 1, "ωB97M-V_charge_on_them_e": 0.84, "B3LYP-D4_bonds_to_the_centre_Å": {"amine N of C₂H₇NO": [2.231], "alcohol OH of C₂H₇NO": [2.268], "H₂O": [2.177, 2.191, 2.2, 2.211]}, "ωB97M-V_chemical_potential_less_that_with_no_outer_waters_kJ_per_mol": -61.9}]}, {"species": "C₂H₇NO", "spin": "singlet", "the_ligands'_movable_protons_are_on": {"alcohol O": 1}, "most_positive_proton": {"on": "O", "ωB97M-V_charge_e": 0.397, "B3LYP-D4_bond_length_Å": 0.97}, "ωB97M-V_most_negative_donor's_charge_e": -0.72, "ωB97M-V_levels_eV": {"highest filled": -9.259, "lowest empty": 1.244}, "ωB97M-V_dipole_D": 1.69, "ωB97M-V_SMD_solvation_energy_kJ_per_mol": -39.8, "CCSD_T1_diagnostic": 0.0097, "B3LYP-D4_zero_point_energy_kJ_per_mol": 255.5, "symmetry_number": 1, "searched": {"relaxations by the learned potential": 132, "constitutions ranked by DFT": 2, "forms that DFT began to relax": 4}, "its_clusters_with_outer_waters": [{"hydrogen_bonds_given_to_the_outer_waters": 1, "hydrogen_bonds_taken_from_them": 3, "ωB97M-V_charge_on_them_e": -0.17, "ωB97M-V_chemical_potential_less_that_with_no_outer_waters_kJ_per_mol": 5.1}, {"hydrogen_bonds_given_to_the_outer_waters": 2, "hydrogen_bonds_taken_from_them": 3, "ωB97M-V_charge_on_them_e": -0.16, "ωB97M-V_chemical_potential_less_that_with_no_outer_waters_kJ_per_mol": 7.3}, {"hydrogen_bonds_given_to_the_outer_waters": 1, "hydrogen_bonds_taken_from_them": 2, "ωB97M-V_charge_on_them_e": -0.12, "ωB97M-V_chemical_potential_less_that_with_no_outer_waters_kJ_per_mol": 11.8}]}, {"species": "[In(C₂H₇NO)₂(H₂O)₂]³⁺", "spin": "singlet", "coordination_number": 6, "shape": "distorted octahedral", "opposite_each_other": ["H₂O and alcohol OH of C₂H₇NO", "H₂O and amine N of C₂H₇NO", "alcohol OH of C₂H₇NO and amine N of C₂H₇NO"], "bonds_to_the_centre": [{"donor": "amine N of C₂H₇NO", "B3LYP-D4_lengths_Å": [2.219, 2.227], "ωB97M-V_bond_orders": [0.42, 0.41]}, {"donor": "alcohol OH of C₂H₇NO", "B3LYP-D4_lengths_Å": [2.254, 2.267], "ωB97M-V_bond_orders": [0.29, 0.28]}, {"donor": "H₂O", "B3LYP-D4_lengths_Å": [2.222, 2.228], "ωB97M-V_bond_orders": [0.32, 0.31]}], "ωB97M-V_charges_e": {"In": 1.62, "C₂H₇NO, on average": 0.5, "H₂O, on average": 0.19}, "the_ligands'_movable_protons_are_on": {"alcohol O, bound to the centre": 2}, "most_positive_proton": {"on": "O", "ωB97M-V_charge_e": 0.447, "B3LYP-D4_bond_length_Å": 0.974}, "ωB97M-V_levels_eV": {"highest filled": -11.451, "lowest empty": 0.029}, "ωB97M-V_dipole_D": 3.39, "ωB97M-V_SMD_solvation_energy_kJ_per_mol": -1761.8, "CCSD_T1_diagnostic": 0.0108, "B3LYP-D4_zero_point_energy_kJ_per_mol": 664.1, "symmetry_number": 0.5, "searched": {"relaxations by the learned potential": 440, "constitutions ranked by DFT": 64, "forms that DFT began to relax": 17}, "other_forms": [{"form": "[In(C₂H₇NO)₂(H₂O)₃]³⁺", "spin": "singlet", "shape": "octahedral", "donors": {"amine N of C₂H₇NO": 2, "alcohol OH of C₂H₇NO": 1, "H₂O": 3}, "the_ligands'_movable_protons_are_on": {"alcohol O, bound to the centre": 1, "alcohol O": 1}, "free_energy_above_it_with_no_outer_waters_kJ_per_mol": {"ωB97M-V": 10.4, "PBE0-D3(BJ)": 8.2, "r²SCAN-D4": 5.8, "LC-ωPBE-D3(BJ)": 15.2}}, {"form": "[In(C₂H₇NO)₂(H₂O)₄]³⁺", "spin": "singlet", "shape": "pentagonal bipyramidal", "donors": {"amine N of C₂H₇NO": 2, "alcohol OH of C₂H₇NO": 1, "H₂O": 4}, "the_ligands'_movable_protons_are_on": {"alcohol O, bound to the centre": 1, "alcohol O": 1}, "free_energy_above_it_with_no_outer_waters_kJ_per_mol": {"ωB97M-V": 24.6, "PBE0-D3(BJ)": 27.3, "r²SCAN-D4": 18.1, "LC-ωPBE-D3(BJ)": 36.8}}, {"form": "[In(C₂H₇NO)(C₂H₈NO)(OH)(H₂O)₃]³⁺", "spin": "singlet", "shape": "octahedral", "donors": {"alcohol OH of C₂H₈NO": 1, "amine N of C₂H₇NO": 1, "H₂O": 3, "OH": 1}, "the_ligands'_movable_protons_are_on": {"amine N": 1, "alcohol O, bound to the centre": 1, "alcohol O": 1}, "free_energy_above_it_with_no_outer_waters_kJ_per_mol": {"ωB97M-V": 25.1, "PBE0-D3(BJ)": 20.1, "r²SCAN-D4": 12.4, "LC-ωPBE-D3(BJ)": 32.1}}], "B3LYP-D4_harmonic_wavenumbers_cm⁻¹": "31i 39 63 66 74 80 110 126 132 145 155 212 234 271 278 304 319 344 364 406 408 465 480 484 504 546 550 650 667 674 685 870 873 884 885 1002 1009 1017 1020 1068 1070 1104 1116 1179 1183 1221 1229 1286 1287 1322 1325 1388 1390 1435 1437 1452 1453 1467 1467 1568 1570 1580 1592 3069 3072 3084 3085 3141 3142 3150 3151 3460 3463 3529 3531 3718 3720 3752 3757 3791 3794", "B3LYP-D4_atoms_Å": "In 0.000 0.000 0.000; N -0.231 1.243 -1.834; C -0.404 0.373 -3.024; C 0.580 -0.780 -2.968; O 0.391 -1.438 -1.691; H -1.030 1.878 -1.734; H 0.599 1.836 -1.935; H -0.249 0.944 -3.950; H -1.435 -0.008 -3.013; H 1.620 -0.425 -3.038; H 0.377 -1.496 -3.775; N 0.145 1.423 1.696; C 1.478 2.082 1.689; C 2.566 1.057 1.431; O 2.228 0.371 0.202; H -0.004 0.915 2.575; H -0.600 2.124 1.638; H 1.666 2.583 2.649; H 1.472 2.837 0.891; H 2.626 0.321 2.248; H 3.537 1.556 1.311; O 0.208 -1.780 1.324; O -2.185 -0.398 0.065; H 1.088 -2.096 -1.528; H 2.803 -0.400 0.062; H 1.121 -1.976 1.599; H -0.146 -2.609 0.956; H -2.535 -0.879 -0.706; H -2.500 -0.879 0.850", "forms_compared_with_outer_waters": {"about": "Each is from its own search, and as DFT left it. Their free energies are by ωB97M-V and the learned potential's vibrations, and are unsure by about 10 kJ/mol. ", "forms": [{"form": "[In(C₂H₇NO)₂(H₂O)₂]³⁺", "spin": "singlet", "shape": "octahedral", "donors": {"amine N of C₂H₇NO": 2, "alcohol OH of C₂H₇NO": 2, "H₂O": 2}, "the_ligands'_movable_protons_are_on": {"alcohol O, bound to the centre": 2}, "free_energy_kJ_per_mol": 0}, {"form": "[In(C₂H₇NO)₂(H₂O)₃]³⁺", "spin": "singlet", "shape": "octahedral", "donors": {"amine N of C₂H₇NO": 2, "alcohol OH of C₂H₇NO": 1, "H₂O": 3}, "the_ligands'_movable_protons_are_on": {"alcohol O, bound to the centre": 1, "alcohol O": 1}, "free_energy_kJ_per_mol": 10}, {"form": "[In(C₂H₇NO)(C₂H₈NO)(OH)(H₂O)₃]³⁺", "spin": "singlet", "shape": "octahedral", "donors": {"alcohol OH of C₂H₈NO": 1, "amine N of C₂H₇NO": 1, "H₂O": 3, "OH": 1}, "the_ligands'_movable_protons_are_on": {"amine N": 1, "alcohol O, bound to the centre": 1, "alcohol O": 1}, "free_energy_kJ_per_mol": 11}, {"form": "[In(C₂H₇NO)₂(H₂O)₄]³⁺", "spin": "singlet", "shape": "octahedral", "donors": {"amine N of C₂H₇NO": 2, "H₂O": 4}, "the_ligands'_movable_protons_are_on": {"alcohol O": 2}, "free_energy_kJ_per_mol": 39}]}, "its_clusters_with_outer_waters": [{"hydrogen_bonds_given_to_the_outer_waters": 8, "hydrogen_bonds_taken_from_them": 4, "ωB97M-V_charge_on_them_e": 0.55, "B3LYP-D4_bonds_to_the_centre_Å": {"amine N of C₂H₇NO": [2.237, 2.239], "alcohol OH of C₂H₇NO": [2.254, 2.312], "H₂O": [2.183, 2.209]}, "ωB97M-V_chemical_potential_less_that_with_no_outer_waters_kJ_per_mol": -44.7}], "the_first_cluster's_B3LYP-D4_atoms_Å": "In 0.000 0.000 0.000; N 0.300 1.233 -1.844; C 0.190 0.353 -3.027; C 1.027 -0.897 -2.795; O 0.685 -1.505 -1.531; H -0.391 1.987 -1.877; H 1.236 1.664 -1.803; H 0.538 0.866 -3.936; H -0.868 0.084 -3.158; H 2.097 -0.647 -2.752; H 0.860 -1.627 -3.599; N -0.236 1.645 1.497; C 1.078 2.268 1.771; C 2.125 1.191 1.989; O 2.132 0.313 0.840; H -0.643 1.253 2.356; H -0.902 2.335 1.136; H 1.032 2.915 2.659; H 1.347 2.887 0.903; H 1.895 0.596 2.886; H 3.119 1.647 2.100; O -0.086 -1.669 1.444; O -2.154 -0.074 -0.347; H -0.035 -2.236 -1.668; H 2.475 -0.585 1.119; H 0.825 -2.018 1.627; H -0.673 -2.449 1.203; H -2.542 -0.720 -1.012; H -2.687 -0.186 0.501; O -5.022 -0.968 -3.821; H -5.549 -1.668 -4.240; H -5.677 -0.318 -3.521; O -1.383 -0.353 3.541; H -1.385 -0.753 4.423; H -0.842 -0.944 2.975; O -4.177 -2.663 0.667; H -4.113 -1.820 1.177; H -4.954 -3.131 1.008; O -4.329 2.324 1.781; H -3.823 2.552 0.964; H -5.255 2.519 1.573; O -1.665 -3.688 0.819; H -1.598 -4.470 1.388; H -2.617 -3.407 0.834; O 2.815 -3.211 -0.836; H 2.529 -4.128 -0.969; H 2.055 -2.660 -1.126; O -3.343 -1.864 -1.860; H -3.854 -2.232 -1.106; H -3.990 -1.558 -2.541; O -2.698 2.687 -0.420; H -3.104 3.046 -1.223; H -2.548 1.735 -0.604; O 2.560 -2.174 1.609; H 2.780 -2.694 0.790; H 3.146 -2.479 2.319; O -1.052 -3.331 -1.845; H -1.193 -3.644 -0.922; H -1.892 -2.851 -2.040; O -3.548 -0.286 1.871; H -2.857 -0.320 2.577; H -3.936 0.625 1.910; O 3.216 1.787 -1.328; H 3.731 1.251 -1.949; H 2.996 1.178 -0.594"}], "notes_on_the_results": {"doubts": ["[In(C₂H₇NO)(H₂O)₄]³⁺: In a cluster with outer waters: It has an imaginary wavenumber of 126i cm⁻¹, which was counted as real, so it may not be a minimum."]}, "run_times": ["a search by a learned potential (OrbMol-v2, with a cheap continuum), with single points by B3LYP-D4 in C-PCM water in PySCF, 3 runs (3 to 33 atoms): 18 to 902 s each on 8 vCPUs (AMD EPYC).", "relaxation of the likeliest forms by B3LYP-D4 in C-PCM water, in PySCF, 3 runs (33 to 38 atoms): 773 to 1,778 s each on 16 vCPUs (AMD EPYC).", "a search by a learned potential (OrbMol-v2, with a cheap continuum), with single points and forces by B3LYP-D4 in C-PCM water in PySCF, 2 runs (33 atoms): 858 to 900 s each on 8 vCPUs (AMD EPYC).", "relaxation of the likeliest forms by B3LYP-D4 in C-PCM water, in PySCF (30 atoms): 262 s on 8 vCPUs (AMD EPYC).", "relaxation of the likeliest forms by B3LYP-D4 in C-PCM water, in PySCF, 2 runs (3 to 11 atoms): 17 to 141 s each on 4 vCPUs (AMD EPYC, Intel Xeon).", "vibrations by B3LYP-D4 in C-PCM water, in PySCF, 2 runs (3 to 11 atoms): 5 to 93 s each on 4 vCPUs (AMD EPYC).", "def2-TZVPD single points in PySCF, in four functionals in SMD water, and in ωB97M-V also in C-PCM and a vacuum, 12 runs (3 to 30 atoms): 11 to 1,343 s each on 4 vCPUs (AMD EPYC, Intel Xeon).", "vibrations by B3LYP-D4 in C-PCM water, in PySCF, 5 runs (24 to 32 atoms): 610 to 1,473 s each on 16 vCPUs (AMD EPYC).", "a search for forms with more bound waters by a learned potential (OrbMol-v2, with a cheap continuum), with single points by B3LYP-D4 in C-PCM water in PySCF, 2 runs (30 to 35 atoms): 93 to 97 s each on 8 vCPUs (AMD EPYC).", "a search of outer waters by a learned potential (OrbMol-v2, with a cheap continuum), 10 runs (47 to 71 atoms): 714 to 1,903 s each on 32 vCPUs (AMD EPYC, Intel Xeon).", "relaxation with outer waters by B3LYP-D4 in C-PCM water, in PySCF, 6 runs (47 to 65 atoms): 538 to 1,351 s each on 16 vCPUs (AMD EPYC, Intel Xeon).", "def2-TZVPD single points in PySCF, in three functionals in SMD water, 7 runs (60 to 71 atoms): 714 to 1,486 s each on 32 vCPUs (AMD EPYC, Intel Xeon).", "relaxation with outer waters by B3LYP-D4 in C-PCM water, in PySCF, 4 runs (66 to 71 atoms): 1,046 to 1,641 s each on 32 vCPUs (AMD EPYC).", "vibrations with outer waters by B3LYP-D4 in C-PCM water, in PySCF, 9 runs (47 to 65 atoms): 1,372 to 3,050 s each on 32 vCPUs (AMD EPYC, Intel Xeon).", "def2-TZVPD single points in PySCF, in three functionals in SMD water, 3 runs (47 atoms): 525 to 558 s each on 16 vCPUs (AMD EPYC, Intel Xeon).", "a search by a learned potential (OrbMol-v2, with a cheap continuum), with single points and forces by B3LYP-D4 in C-PCM water in PySCF, 2 runs (38 atoms): 916 to 1,100 s each on 16 vCPUs (AMD EPYC).", "def2-TZVPD single points in PySCF, in four functionals in SMD water, and in ωB97M-V also in C-PCM and a vacuum, 7 runs (32 to 38 atoms): 661 to 1,405 s each on 8 vCPUs (AMD EPYC).", "vibrations by B3LYP-D4 in C-PCM water, in PySCF, 2 runs (35 atoms): 868 to 945 s each on 32 vCPUs (AMD EPYC, Intel Xeon)."]}